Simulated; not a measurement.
{"formula": "La4RuCd", "space_group": "F-43m", "property": "plasma frequency and Fermi velocity", "method": {"name": "r²SCAN", "program": "The DFT code and BoltzTraP2 26.3.1", "known_error": "In our tests on 28 metals, its plasma frequencies missed the measured ones by 13% in the median and were mostly too high, most of all in the magnets Fe and FeSn, at 1.7 and 2.6 times the measured."}, "notes": ["BoltzTraP2 interpolated the bands from 195 irreducible k-points. The sums over the Fermi surface are at 300 K, without spin–orbit coupling. The plasma frequency is Drude's, unscreened. All electrons are taken to have one mean free path λ, which isn't calculated. Correlations that make electrons heavier are left out."], "values": {"plasma_frequency_eV": 1.45, "rms_fermi_velocity_1e5_m_per_s": 1.52, "resistivity_times_mean_free_path_1e-16_ohm_m2": 38.5}, "structure": {"cell": {"a": 14.21}, "sites": [["La", "16e", 0.0961, 0.0961, 0.0961], ["La", "24f", 0.3088, 0, 0], ["La", "24g", 0.5613, 0.25, 0.25], ["Ru", "16e", 0.886, 0.886, 0.886], ["Cd", "16e", 0.3276, 0.3276, 0.3276]], "relaxed_in": "r²SCAN", "starting_structure": "a calculated one from the Materials Project"}, "ground_state": {"method": "r²SCAN", "program": "dft", "energy_above_hull_meV_per_atom": 0, "magnetic_order": "none"}, "notes_on_the_results": {"notes": ["On their own k-mesh, these sums have 1.04 states per eV and atom at the Fermi level."]}, "run_times": {"this_property": ["r²SCAN single point with band energies, 9 runs (24 atoms, 4×4×4 k-mesh): from 28 s (bands at 10 k-points) to 4.2 min (bands at 320 k-points) on 16 vCPUs (AMD EPYC), summing to 22 min.", "BoltzTraP2, band interpolation and Boltzmann transport, 5 runs (24 atoms, 14 bands): from 3 s (10 irreducible k-points) to 7 s (195 irreducible k-points) on 4 vCPUs (AMD EPYC), summing to 20 s.", "Together these used 5.8 vCPU-hours."]}}